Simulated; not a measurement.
{"subject": "Segregation of Re to the coincidence interface of Cu(111) with bcc Ta(110)", "series": ["Guests at the coincidence interface of Cu(111) with bcc Ta(110), in which the guest changes", "Re at the interfaces of Cu (fcc), in which the other material or the faces that meet changes"], "method": "Plane-wave PAW r²SCAN, at a cutoff of 450 eV, with no spin–orbit coupling, zero-point energy or entropy. The periodic cell has 138 sites and one guest for every 0.78 nm² of the interface, 8.8 Å from its images. Its size is fixed, and its second interface, whose atoms are held, is 14.7 Å away across the Cu. The learned potential PET-MAD proposed forms at the interface from 43 starts. r²SCAN relaxed 7 of those forms, mostly the likeliest to be lowest. The perfect crystal, in a cell of 108 sites, was searched likewise. The starts had the guest both on sites and in holes, and an atom that it replaces goes to the perfect crystal. A guest beside a vacancy wasn't tried, and a large one may lie lower there. Nor was it tried on the sites of the Ta or inside that, where it may lie lower. Relaxations ran to 0.015 eV/Å, looser than the program's default, on 5 k-points with a Gaussian smearing of 0.25 eV. Each energy is a single point on 31 k-points, at a smearing of 0.15 eV, with a search for lower electronic states, extrapolated to no smearing. In those the program solves a few k-points and interpolates to the rest, which isn't its default, and the search's trials take a coarser mesh. The other cells' meshes are about as dense. The other methods are such single points on r²SCAN's lowest structures, scaled to their own volume of Cu: PBEsol (360 eV, lengths × 0.9964) and RPBE (360 eV, lengths × 1.0269). Neighbours are an element's atoms up to 1.25 times as far as its nearest. A segregation energy is a form's energy less that of the guest's lowest form in the perfect crystal, so a negative one means that the interface binds it. Whether the guest would dissolve or precipitate isn't tested.", "known_errors": "In our tests on 6 cases at interfaces, twice the area moved the lowest segregation energy by 0.04 eV on average (8% of the mean size, and at most 0.11 eV), and the change in the work of separation by 0.07 eV on average (8% of the mean size, and at most 0.18 eV). Harder searches on other potentials found a form over 0.05 eV lower, in the bulk or at the interface, in none of 20 random cases, and on the faces in 4 of 20. None of those tests had a compound wire or SiO2. ", "lab_check": "Too few measurements could be compared to pass or fail our segregation energies at interfaces. Against the only one, a loosely measured enthalpy at Al's interface with Al₂O₃, r²SCAN bound the guest too weakly, by 57% of the measured size.", "clean_interface": {"method": "r²SCAN", "surface_cells_of_wire_and_partner": [14, 10], "angle_between_their_shortest_lattice_vectors_deg": 10.2, "wire_strain_percent": 0, "partner_principal_strains_percent": [3.1, -2.7], "wire_thickness_A": 14.7, "partner_thickness_A": 9.2, "wire_atoms_in_a_full_layer": 14, "wire_atoms_added_at_the_interface": 0, "wires_outer_layers": [{"atoms": 14, "spacing_from_the_partners_first_layer_A": 2.31}], "pairs_across_the_interface": {"Cu-Ta": {"shortest_A": 2.53, "within_3.62_A": {"pairs_per_nm2": 58.1, "mean_A": 2.99}}}, "work_of_separation_J_m2": 3.49, "work_of_parting_one_layer_within_the_wire_J_m2": 3.08, "found_by": "learned potentials' searches over translations and the number of the wire's atoms, with the lowest forms relaxed in r²SCAN. The orientation and termination were chosen, and the interface was kept sharp."}, "in_the_perfect_crystal": [{"form": "in place of Cu", "r²SCAN": {"site_without_the_guest": {"neighbours": "12 Cu at a mean 2.53 Å", "Voronoi_volume_A3": 11.4}, "guest_to_neighbours_A": {"Cu": [2.56, 2.56, 2.56, 2.56, 2.56, 2.56, 2.56, 2.56, 2.56, 2.56, 2.56, 2.56]}, "guest_Voronoi_volume_A3": 11.8, "largest_move_of_the_host_A": 0.03, "guest_Bader_charge_e": 0.0}}], "at_the_interface": [{"form": "in place of Cu, 1.0 Å from the plane (the roomiest site)", "such_places_per_nm2": 1.29, "r²SCAN": {"site_without_the_guest": {"neighbours": "9 Cu at a mean 2.60 Å and 4 Ta at a mean 2.98 Å", "Voronoi_volume_A3": 13.2}, "guest_to_neighbours_A": {"Ta": [2.54, 2.72, 2.91, 3.13], "Cu": [2.56, 2.57, 2.59, 2.65, 2.66, 2.71, 2.79, 2.8, 2.8]}, "guest_Voronoi_volume_A3": 13.6, "largest_move_of_the_host_A": 0.23, "guest_Bader_charge_e": -0.58, "segregation_energy_eV": -1.48}}, {"form": "in place of Cu, 1.0 Å from the plane", "such_places_per_nm2": 1.29, "r²SCAN": {"site_without_the_guest": {"neighbours": "9 Cu at a mean 2.60 Å and 4 Ta at a mean 2.97 Å", "Voronoi_volume_A3": 13.2}, "guest_to_neighbours_A": {"Ta": [2.52, 2.75, 3.0, 3.07], "Cu": [2.55, 2.59, 2.6, 2.63, 2.66, 2.68, 2.77, 2.77, 2.86]}, "guest_Voronoi_volume_A3": 13.6, "largest_move_of_the_host_A": 0.14, "guest_Bader_charge_e": -0.57, "segregation_energy_eV": -1.47}}, {"form": "in place of Cu, 1.0 Å from the plane", "such_places_per_nm2": 1.29, "r²SCAN": {"site_without_the_guest": {"neighbours": "9 Cu at a mean 2.58 Å and 3 Ta at a mean 2.84 Å", "Voronoi_volume_A3": 13.0}, "guest_to_neighbours_A": {"Cu": [2.56, 2.56, 2.58, 2.6, 2.71, 2.72, 2.78, 2.78, 2.82], "Ta": [2.57, 2.73, 2.77]}, "guest_Voronoi_volume_A3": 13.5, "largest_move_of_the_host_A": 0.18, "guest_Bader_charge_e": -0.58, "segregation_energy_eV": -1.46}}, {"form": "in place of Cu, 1.0 Å from the plane", "such_places_per_nm2": 1.29, "r²SCAN": {"site_without_the_guest": {"neighbours": "9 Cu at a mean 2.58 Å and 3 Ta at a mean 2.84 Å", "Voronoi_volume_A3": 12.9}, "guest_to_neighbours_A": {"Ta": [2.54, 2.78, 2.8], "Cu": [2.55, 2.58, 2.58, 2.58, 2.68, 2.76, 2.76, 2.79, 2.84]}, "guest_Voronoi_volume_A3": 13.5, "largest_move_of_the_host_A": 0.19, "guest_Bader_charge_e": -0.57, "segregation_energy_eV": -1.43}}, {"form": "in place of Cu, 1.1 Å from the plane", "such_places_per_nm2": 1.29, "r²SCAN": {"site_without_the_guest": {"neighbours": "9 Cu at a mean 2.55 Å and 3 Ta at a mean 2.89 Å", "Voronoi_volume_A3": 12.7}, "guest_to_neighbours_A": {"Cu": [2.52, 2.55, 2.56, 2.57, 2.71, 2.74, 2.74, 2.75, 2.77], "Ta": [2.59, 2.63, 2.88]}, "guest_Voronoi_volume_A3": 13.3, "largest_move_of_the_host_A": 0.23, "guest_Bader_charge_e": -0.54, "segregation_energy_eV": -1.32}}, {"form": "in place of Cu, 1.1 Å from the plane", "such_places_per_nm2": 1.29, "r²SCAN": {"site_without_the_guest": {"neighbours": "9 Cu at a mean 2.55 Å and 3 Ta at a mean 2.89 Å", "Voronoi_volume_A3": 12.6}, "guest_to_neighbours_A": {"Cu": [2.51, 2.56, 2.56, 2.56, 2.7, 2.71, 2.71, 2.75, 2.77], "Ta": [2.58, 2.62, 2.99]}, "guest_Voronoi_volume_A3": 13.3, "largest_move_of_the_host_A": 0.22, "guest_Bader_charge_e": -0.51, "segregation_energy_eV": -1.3}}, {"form": "in place of Cu, 3.4 Å from the plane (the tightest site)", "such_places_per_nm2": 1.29, "r²SCAN": {"site_without_the_guest": {"neighbours": "12 Cu at a mean 2.52 Å", "Voronoi_volume_A3": 11.2}, "guest_to_neighbours_A": {"Cu": [2.52, 2.53, 2.53, 2.54, 2.54, 2.55, 2.55, 2.55, 2.55, 2.56, 2.58, 2.59]}, "guest_Voronoi_volume_A3": 11.7, "largest_move_of_the_host_A": 0.24, "guest_Bader_charge_e": 0.0, "segregation_energy_eV": -0.09}}], "lowest_form": {"segregation_energy_eV": {"r²SCAN": -1.48, "PBEsol": -1.39, "RPBE": -1.43}, "agreement": "The methods agree on the sign. In r²SCAN, PBEsol and RPBE the interface binds the guest. They span 0.09 eV, or 6% of the largest."}, "cohesion": {"method": "The cell is parted between its two materials by 13 Å of vacuum, with a dipole correction, and relaxed. The change in the work of separation is the guest's energy on the faces less that in its lowest form at the interface (Rice and Wang's measure), so a positive one strengthens it and a negative one embrittles it. This is ideal brittle parting, with no plasticity, and it matters only as far as the guest gathers there. r²SCAN relaxed 3 of the potential's forms on the faces. The two materials stay joined at the cell's second interface.", "lab_check": "This sort missed its lab check, of the sign of a guest's effect on adhesion. With the guest in the lowest form that counted on either face, r²SCAN (in some cases r²SCAN+rVV10) had the right sign in 12 of 13 cases where it lowers a measured adhesion, and in 6 of 11 where it raises one (3 of 11 before we found values on oxides' faces unsound, and stopped counting them). With the guest kept on the wire's face those were 9 of 13 and 9 of 11. Most of the measurements are loose, and a bare face can be far more reactive than a real one.", "doubts": ["Some of these results are doubtful; see the notes after them."], "with_the_guest_on_the_face_of_the_wire": {"form": "in place of Cu, 1.9 Å beneath the outermost plane of the face of Cu", "r²SCAN": {"site_without_the_guest": {"neighbours": "12 Cu at a mean 2.52 Å", "Voronoi_volume_A3": 11.3}, "guest_to_neighbours_A": {"Cu": [2.51, 2.52, 2.52, 2.56, 2.56, 2.56, 2.56, 2.56, 2.56, 2.59, 2.59, 2.6]}, "guest_Voronoi_volume_A3": 11.8, "largest_move_of_the_host_A": 0.11, "guest_Bader_charge_e": 0.05, "change_in_work_function_eV": 0.01, "segregation_energy_eV": 0.02}, "change_in_work_of_separation_eV_per_guest": {"r²SCAN": 1.51, "PBEsol": 1.41, "RPBE": 1.47}, "at_this_coverage": {"r²SCAN": {"J_m2": 0.31, "percent_of_the_clean_work": 8.9}}, "agreement": "The methods agree on the sign. In r²SCAN, PBEsol and RPBE it raises the work of this parting, which isn't the easiest. They span 0.10 eV, or 7% of the largest."}, "with_the_guest_on_the_face_of_the_other_material": {"form": "added, 1.6 Å beyond the outermost plane of the face of Ta", "r²SCAN": {"guest_to_neighbours_A": {"Ta": [2.46, 2.46, 2.69, 2.7]}, "largest_move_of_the_host_A": 0.15, "guest_Bader_charge_e": -1.06, "change_in_work_function_eV": -0.4, "segregation_energy_eV": -1.03}, "change_in_work_of_separation_eV_per_guest": {"r²SCAN": 0.45, "PBEsol": 0.72}, "at_this_coverage": {"r²SCAN": {"J_m2": 0.09, "percent_of_the_clean_work": 2.7}}}, "notes_on_the_results": {"doubts": ["The clean Cu parts more easily within itself, so this isn't where the joint would break, and its own atoms may also gain by staying on the other face."]}}, "structure": {"about": "The lowest form at the interface, relaxed in r²SCAN, in Å, from the guest outwards. The interface is normal to z.", "cell": [[7.585, 4.379, 0.0], [-2.528, 8.758, 0.0], [0.913, 1.747, 23.986]], "atoms": "Re 0.00 0.00 0.00; Ta 1.46 0.28 2.06; Cu -2.53 0.14 -0.38; Cu -1.19 -2.27 -0.20; Cu 1.30 2.22 -0.24; Cu -1.19 2.29 -0.57; Cu 1.63 -2.08 -0.27; Cu 0.17 -1.44 -2.29; Ta -1.75 -0.59 2.00; Cu -1.10 0.74 -2.45; Cu 2.78 0.13 -0.24; Cu 1.40 0.74 -2.31; Ta -0.76 2.06 1.92; Ta 0.43 -2.37 2.00; Cu -2.36 -1.42 -2.38; Cu 0.18 2.92 -2.56; Cu 2.72 -1.39 -2.42; Cu -3.66 -2.07 -0.30; Cu 0.30 -4.22 -0.37; Cu -3.59 2.32 -0.42; Ta 2.51 2.94 1.99; Ta -0.18 -0.15 4.34; Cu 0.17 4.37 -0.62; Cu -1.11 -3.60 -2.40; Ta 3.76 -1.43 1.95; Cu -3.64 0.80 -2.47; Cu 1.45 -3.56 -2.52; Cu -2.37 3.02 -2.54; Cu 2.67 2.95 -2.40; Cu -1.09 -0.70 -4.47; Cu 4.05 -2.25 -0.47; Cu 3.96 0.79 -2.38; Ta -4.11 1.17 1.94; Cu 1.42 -0.70 -4.43; Ta -2.84 -3.21 2.00; Cu 0.19 1.48 -4.53; Ta 0.83 2.49 4.27; Cu -2.35 -4.43 -0.31; Ta 0.27 4.73 1.88; Cu 2.60 4.39 -0.34; Ta 2.09 -1.92 4.28; Ta -2.46 1.61 4.23; Ta -1.20 -2.79 4.31; Cu -2.33 1.51 -4.53; Cu 0.16 -2.87 -4.49; Ta 3.09 0.73 4.30; Ta -0.63 -4.98 1.94; Cu 2.69 1.49 -4.45; Ta -3.45 -1.02 4.27; Cu -3.61 -0.69 -4.48; Cu -2.37 -2.87 -4.46; Cu 1.45 5.15 -2.56; Cu -1.07 3.71 -4.56; Cu 2.71 -2.86 -4.54; Cu 3.96 -0.67 -4.49; Cu 1.47 3.69 -4.56; Ta -1.44 4.22 4.19; Cu 0.19 0.04 -6.56; Cu -2.35 -5.77 -2.50; Ta 1.44 0.29 6.63; Cu -4.85 1.52 -4.56; Cu -1.09 -5.04 -4.54; Ta -1.84 -0.60 6.61; Ta 1.85 5.12 4.23; Ta -0.84 2.04 6.56; Cu -1.09 -2.14 -6.54; Cu -2.32 0.06 -6.57; Ta 0.43 -2.34 6.62; Cu 1.44 -2.14 -6.54; Cu -1.05 2.24 -6.60; Cu 2.70 0.05 -6.53; Cu 1.47 2.24 -6.60; Ta -2.22 -5.40 4.26; Ta 2.46 2.92 6.58; Ta 3.72 -1.47 6.59; Cu -3.61 -2.14 -6.54; Ta -4.11 1.16 6.55; Cu -3.57 2.25 -6.60; Cu 0.20 -4.33 -6.58; Ta -2.85 -3.23 6.63; Cu 0.22 4.43 -6.60; Cu 4.00 -2.14 -6.57; Ta 0.18 4.67 6.54; Cu -2.35 -4.33 -6.55; Ta -0.58 -4.97 6.55; Cu 2.75 4.43 -6.61; Cu 0.20 -1.42 -8.61; Cu -1.05 0.80 -8.66; Cu 1.47 0.78 -8.64; Ta -0.22 -0.12 8.93; Cu -2.33 -1.39 -8.60; Cu 2.72 -1.42 -8.58; Cu 0.23 2.98 -8.68; Ta 0.79 2.51 8.87; Ta -2.51 1.60 8.83; Ta 2.08 -1.91 8.88; Cu -1.06 -3.61 -8.59; Cu -3.55 0.80 -8.70; Ta -1.19 -2.80 8.94; Cu -2.29 2.97 -8.67; Ta 3.07 0.71 8.92; Cu 1.49 -3.61 -8.61; Cu 2.76 2.99 -8.67; Ta -3.53 -1.04 8.87; Ta -1.46 4.22 8.83; Cu -3.61 -3.59 -8.57; Cu 1.50 5.16 -8.66; Ta 1.82 5.10 8.85; Cu -2.31 -5.80 -8.62; Ta -2.21 -5.43 8.88; Cu -1.03 -0.65 -10.67; Cu 1.51 -0.70 -10.65; Cu 0.24 1.51 -10.75; Cu 0.24 -2.92 -10.61; Cu 2.78 1.54 -10.71; Cu -2.29 1.54 -10.83; Cu -2.32 -2.84 -10.57; Cu -1.17 1.89 11.05; Cu 3.99 -0.68 -10.58; Cu -3.54 -0.63 -10.79; Cu 2.75 -2.88 -10.66; Cu -2.47 -0.30 11.13; Cu -1.03 3.70 -10.77; Cu -0.07 -0.46 11.44; Cu 1.26 1.68 11.26; Cu 1.50 3.69 -10.77; Cu 2.35 -0.46 11.24; Cu 1.00 -2.69 11.14; Cu 0.02 4.08 11.07; Cu -1.44 -2.54 11.45; Cu -1.04 -5.10 -10.67; Cu -3.97 1.71 11.07; Cu -4.84 1.50 -10.76; Cu 3.74 1.85 11.23; Cu 2.48 3.90 11.14; Cu -2.81 3.90 11.05; Cu 4.84 -0.29 11.29; Cu 1.14 6.28 11.15"}, "run_times": ["relaxations with the learned potential PET-MAD, which propose the guest's sites, 3 runs (108 to 138 atoms): 154 to 175 s each on 16 vCPUs (AMD EPYC, Intel Xeon).", "r²SCAN relaxation, 6 runs (108 to 138 atoms): 95 to 647 s each on 8 vCPUs (AMD EPYC, Intel Xeon).", "r²SCAN single point, with a search for lower electronic states, in the DFT code, 2 runs (108 atoms): 354 to 816 s each on 16 vCPUs (AMD EPYC, Intel Xeon).", "PBEsol stresses of the perfect crystal, for its lattice, in the DFT code (1 atoms): 4 s on 16 vCPUs (AMD EPYC).", "PBEsol single point, with a search for lower electronic states, in the DFT code, 2 runs (108 atoms): 319 to 812 s each on 8 vCPUs (AMD EPYC, Intel Xeon).", "RPBE stresses of the perfect crystal, for its lattice, in the DFT code (1 atoms): 5 s on 16 vCPUs (AMD EPYC).", "RPBE single point, with a search for lower electronic states, in the DFT code, 2 runs (108 atoms): 466 to 928 s each on 8 vCPUs (AMD EPYC, Intel Xeon).", "r²SCAN relaxation, 7 runs (138 atoms): 460 to 1,018 s each on 16 vCPUs (AMD EPYC, Intel Xeon, Intel Xeon 6975P-C).", "r²SCAN single point, with a search for lower electronic states, in the DFT code (138 atoms): 59 s on one H200.", "r²SCAN single point, with a search for lower electronic states, in the DFT code, 11 runs (138 to 139 atoms): 38 to 87 s each on one H100.", "PBEsol single point, with a search for lower electronic states, in the DFT code, 6 runs (138 to 139 atoms): 27 to 45 s each on one H100.", "RPBE single point, with a search for lower electronic states, in the DFT code, 5 runs (138 to 139 atoms): 28 to 45 s each on one H100.", "r²SCAN relaxation (138 atoms): 17 s on one H200.", "r²SCAN relaxation, 4 runs (138 to 139 atoms): 16 to 39 s each on one H100.", "RPBE single point, with a search for lower electronic states, in the DFT code (138 atoms): 44 s on one H200."]}